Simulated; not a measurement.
{"formula": "BaV6Se8", "space_group": "R-3", "property": "magnetocrystalline anisotropy and orbital moments", "method": {"name": "r²SCAN with spin–orbit coupling, in the projected form, by second variation, summed by tetrahedra, without the spins' canting", "program": "dft", "known_error": "On 20 ferromagnetic metals in our tests, given their measured structures and orders, it had the measured easy direction for 16 and the anisotropy constant within a factor of two for 10, but another order can reverse its sign. r²SCAN has no unique form for spins that can tilt. On 60 random magnets with small cells, in the DFT code but with smearing, older PAW data and coarser k-meshes, the spin–orbit part in its multicollinear form, which we trust less, differed from the projected form's by a median of 21%, and had the other sign for 6."}, "notes": ["These values belong to the calculated collinear order, which may well not be the real one, and another order would have others.", "The anisotropy is for 0 K, and includes the dipolar energy. We haven't tested the orbital moments against measurements.", "An element's sites are numbered as they come in the structure.", "The remaining notes are on the crystal's structure and ground state.", "Without a U, r²SCAN can turn an insulating sulfide or selenide with moments into a metal, as r²SCAN did GaV₄S₈ in our tests, though most such metals had no gap in HSE06 either.", "r²SCAN can give a metal moments that are too large, or that the real one lacks, and can choose the wrong order.", "r²SCAN's large moments on V made several metals' volumes over 5% too large in our tests."], "structure": {"cell": {"a": 9.724, "c": 12.106}, "sites": [["Ba", "3a", 0, 0, 0], ["V", "18f", 0.013, 0.1815, 0.3996], ["Se", "6c", 0, 0, 0.2551], ["Se", "18f", 0.0189, 0.3762, 0.252]], "relaxed_in": "r²SCAN", "starting_structure": "a calculated one from the Alexandria database"}, "values": {"anisotropy_constant_MJ_per_m3": 0.47, "anisotropy_energy_meV_per_magnetic_atom": 0.16, "easy_axis": "c", "direction_is_clear_of_the_k_point_error": true, "orbital_moments_μB": {"spins along c": {"V": -0.032, "Se1": 0.005}, "spins along a": {"V": -0.017, "Se1": 0.001}}}, "ground_state": {"method": "r²SCAN", "program": "dft", "energy_above_hull_meV_per_atom": 123, "magnetic_order": "antiferromagnetic"}, "notes_on_the_results": {"notes": ["In the calculated order, spins are parallel out to 2.95 Å, and opposed in all of the V–V pairs at 2.97 Å and in all at 3.38 Å. The real crystal's pattern can be another.", "Spin–orbit coupling is added to the collinear state by second variation. In r²SCAN the spin moments within atomic spheres are V ±1.77, Se1 ±0.04 μB.", "The easy axis is c. Spins at right angles to it, along a, cost 0.161 meV per magnetic atom more, so K = 0.47 MJ/m³, to within about 0.09 from the k-points and how they are summed.", "In meV per magnetic atom, the energy along a less that along c is made of +0.163 from spin–orbit coupling in second variation with smearing, +0.017 from removing the smearing and −0.020 from the dipolar fields between the atoms (without a sample's shape). Half the change in each element's spin–orbit energy is Ba +0.000, V +0.085, Se +0.075. That splits what two elements cause together equally between them, and would add up to the first part if second order were exact.", "Orbital moments are means over a site's atoms, projected on orthogonalised (Löwdin) atomic orbitals, in second variation, and positive where parallel to the atom's spin.", "The dipolar part is summed over the spin density of the run without spin–orbit coupling. It leaves out each atom's field on itself, taking an atom to be all the points that lie nearest to it. With touching spheres as the atoms, it would be −0.021 meV per magnetic atom, in place of −0.020.", "In its projected form, r²SCAN sees the spin density only along the direction that is being tested, so a tilt of the spins away from that direction has no exchange field. Symmetry lets the spins cant when they lie along some of these directions. The projected form leaves out the energy of that canting, which can exceed the whole anisotropy, and reverse its sign.", "The finest k-mesh has 896 points. The directions' energies are summed on it by tetrahedra, which have no smearing but converge more slowly with the k-mesh. The density, the spin and orbital moments and the elements' shares have a Gaussian smearing of 0.1 eV. The PAW data and the cutoff, of 495 eV, are the defaults of the DFT code."]}, "run_times": {"this_property": ["r²SCAN single point (15 atoms, 112 k-points, spin-polarised): 45 s on 8 vCPUs (Intel Xeon).", "NumPy and SciPy, dipolar sum over the spin density: 9 s on 8 vCPUs (Intel Xeon).", "r²SCAN single point with force-theorem magnetic anisotropy, continued from the converged state (15 atoms, 112 k-points, 896-point k-mesh for the non-self-consistent bands, spin-polarised): 6.3 min on 8 vCPUs (Intel Xeon).", "Together these used 58 vCPU-minutes."]}}